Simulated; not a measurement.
{"formula": "MgSiO3", "space_group": "Pna2_1", "property": "Bader charges", "method": {"name": "r²SCAN, with Bader's analysis of the density", "program": "our DFT code", "known_error": "In our tests on over 100 crystals, our DFT code's and VASP's mean charges of an element differed by 0.01 e in the median, and by about 0.3 e at most, in perchlorates, where our DFT code's match a calculation with all the electrons."}, "notes": ["A Bader charge is not an oxidation state: in a salt it's usually smaller, and in an alloy it also counts how the atoms share the space.", "Our own script averages the atoms' charges, and gives any maximum of the density on a bond between two like atoms of a non-metal or metalloid to those atoms.", "The remaining notes are on the crystal's structure and ground state.", "The gap in r²SCAN is typically 20 to 30% too narrow, by our tests."], "values": {"mean_charges_e": {"Mg": 1.77, "Si": 3.32, "O": -1.7}, "mean_basin_volumes_Å3": {"Mg": 4.8, "Si": 2.8, "O": 15.0}}, "structure": {"cell": {"a": 5.199, "b": 8.83, "c": 9.158}, "sites": [["Mg", "4a", 0.2191, 0.1528, 0], ["Mg", "4a", 0.2192, 0.5085, 0.0049], ["Si", "4a", 0.0678, 0.3383, 0.2988], ["Si", "4a", 0.1288, 0.8391, 0.2037], ["O", "4a", 0.0391, 0.9904, 0.1228], ["O", "4a", 0.0596, 0.3367, 0.1226], ["O", "4a", 0.1012, 0.496, 0.3794], ["O", "4a", 0.0757, 0.2948, 0.6489], ["O", "4a", 0.1177, 0.841, 0.3807], ["O", "4a", 0.2227, 0.7121, 0.859]], "relaxed_in": "r²SCAN", "starting_structure": "a calculated one from the Alexandria database"}, "ground_state": {"method": "r²SCAN", "program": "our DFT code", "energy_above_hull_meV_per_atom": 7, "magnetic_order": "none"}, "notes_on_the_results": {"notes": ["The remaining notes are on the crystal's structure and ground state.", "The crystal lies 7 meV per atom above another structure of this formula, a measured one (COD 1548551) in space group P2_1/c."]}, "run_times": {"this_property": ["Our DFT code, r²SCAN single point with Bader charges (40 atoms, 90 k-points): 25 s on 16 vCPUs (AMD EPYC)."]}}